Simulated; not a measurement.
{"formula": "Na2Li3CoO4", "space_group": "Pnnm", "property": "infrared spectrum", "method": {"name": "r²SCAN+U (U = 2.3 eV on Co), from the harmonic vibrations at Γ and the Born charges, with those charges from Berry phases, and with the electronic permittivity in HSE06", "program": "dft", "known_error": "In our tests of r²SCAN on 200 measured infrared and Raman lines of 41 crystals, half of the frequencies were within 1.6% and nine in ten within 7%, soft ones worst, but no intensity was compared with a measurement; none of those tests was on a magnet."}, "notes": ["In our tests HSE06's electronic permittivity was 5% below the measured one in MnO, and 7 to 25% below PBEsol+U's in four oxides.", "By symmetry, the optical modes are 17Ag + 17B1g + 13B2g + 13B3g, seen in Raman spectra alone; 11B1u + 17B2u + 17B3u, seen in infrared spectra alone; and 12Au, seen in neither.", "Only a few kinds of bond are examined in naming a mode's motion, so it may also stretch others.", "The lines are at their harmonic, transverse frequencies. Stability away from Γ wasn't calculated. Intensities are areas, averaged over directions and for a mole of the formula as it's written. A relative one has the largest as 100, and is null where symmetry forbids the line. Brackets give the direction of the field that is absorbed. Only the main shares of the kinetic energy are given.", "The remaining notes are on the crystal's structure and ground state.", "In our tests on oxides, the gap in r²SCAN with a U missed measured ones by 0.5 eV on average, and was about as often too wide as too narrow.", "r²SCAN+U can choose the wrong magnetic order, or give one to a crystal that really has none."], "structure": {"cell": {"a": 7.913, "b": 8.1, "c": 6.524}, "sites": [["Na", "4e", 0, 0, 0.2423], ["Na", "4g", 0.2589, 0.2451, 0], ["Li", "4g", 0.2639, 0.9055, 0], ["Li", "8h", 0.0147, 0.3496, 0.2567], ["Co", "4g", 0.2239, 0.6143, 0], ["O", "4g", 0.0444, 0.774, 0], ["O", "4g", 0.4395, 0.7192, 0], ["O", "8h", 0.1962, 0.5141, 0.2499]], "relaxed_in": "r²SCAN+U (U = 2.3 eV on Co)", "starting_structure": "a calculated one from the Materials Project"}, "values": {"infrared_active_lines": 45, "strongest_line_cm-1": 639, "its_intensity_km_per_mol": 747, "total_intensity_km_per_mol": 4747, "highest_polar_longitudinal_frequency_cm-1": 775, "lines": [{"frequency_cm-1": 92, "symmetry": "B2g", "relative_intensity": null, "raman_active": true, "kinetic_energy": "Na 60%, O 23%"}, {"frequency_cm-1": 93, "symmetry": "Au", "relative_intensity": null, "raman_active": false, "kinetic_energy": "O 34%, Co 31%, Na 30%"}, {"frequency_cm-1": 108, "symmetry": "Ag", "relative_intensity": null, "raman_active": true, "kinetic_energy": "Co 54%, Na 31%"}, {"frequency_cm-1": 117, "symmetry": "B1u (∥ c)", "relative_intensity": 11, "raman_active": false, "kinetic_energy": "Na 75%"}, {"frequency_cm-1": 124, "symmetry": "B3u (∥ a)", "relative_intensity": 0, "raman_active": false, "kinetic_energy": "Na 70%, Co 23%"}, {"frequency_cm-1": 130, "symmetry": "B3g", "relative_intensity": null, "raman_active": true, "kinetic_energy": "Na 48%, O 33%"}, {"frequency_cm-1": 133, "symmetry": "Ag", "relative_intensity": null, "raman_active": true, "kinetic_energy": "Co 42%, Na 28%, O 22%", "motion": "shifts CoO₄ groups"}, {"frequency_cm-1": 134, "symmetry": "B1g", "relative_intensity": null, "raman_active": true, "kinetic_energy": "Na 60%, Co 36%"}, {"frequency_cm-1": 138, "symmetry": "B3g", "relative_intensity": null, "raman_active": true, "kinetic_energy": "Na 60%, O 27%"}, {"frequency_cm-1": 139, "symmetry": "B2u (∥ b)", "relative_intensity": 1, "raman_active": false, "kinetic_energy": "Co 46%, Na 23%, O 22%", "motion": "shifts CoO₄ groups"}, {"frequency_cm-1": 140, "symmetry": "B2g", "relative_intensity": null, "raman_active": true, "kinetic_energy": "Na 38%, O 32%, Co 20%"}, {"frequency_cm-1": 149, "symmetry": "Au", "relative_intensity": null, "raman_active": false, "kinetic_energy": "Na 84%"}, {"frequency_cm-1": 152, "symmetry": "B2u (∥ b)", "relative_intensity": 15, "raman_active": false, "kinetic_energy": "Na 63%, O 18%"}, {"frequency_cm-1": 154, "symmetry": "B3u (∥ a)", "relative_intensity": 0, "raman_active": false, "kinetic_energy": "Na 39%, O 27%, Co 21%"}, {"frequency_cm-1": 160, "symmetry": "B1g", "relative_intensity": null, "raman_active": true, "kinetic_energy": "Co 58%, Na 22%, O 18%", "motion": "shifts CoO₄ groups"}, {"frequency_cm-1": 164, "symmetry": "B2g", "relative_intensity": null, "raman_active": true, "kinetic_energy": "Na 65%, Co 18%"}, {"frequency_cm-1": 166, "symmetry": "Ag", "relative_intensity": null, "raman_active": true, "kinetic_energy": "Na 51%, Co 31%"}, {"frequency_cm-1": 171, "symmetry": "Au", "relative_intensity": null, "raman_active": false, "kinetic_energy": "Na 76%, O 16%"}, {"frequency_cm-1": 171, "symmetry": "B2u (∥ b)", "relative_intensity": 6, "raman_active": false, "kinetic_energy": "Na 70%, Co 23%"}, {"frequency_cm-1": 173, "symmetry": "Ag", "relative_intensity": null, "raman_active": true, "kinetic_energy": "Na 88%"}, {"frequency_cm-1": 176, "symmetry": "B1g", "relative_intensity": null, "raman_active": true, "kinetic_energy": "Co 40%, Na 34%, O 24%"}, {"frequency_cm-1": 177, "symmetry": "B3g", "relative_intensity": null, "raman_active": true, "kinetic_energy": "Co 39%, O 26%, Na 25%"}, {"frequency_cm-1": 181, "symmetry": "B1u (∥ c)", "relative_intensity": 4, "raman_active": false, "kinetic_energy": "Na 86%"}, {"frequency_cm-1": 184, "symmetry": "B3u (∥ a)", "relative_intensity": 2, "raman_active": false, "kinetic_energy": "Na 67%, Co 20%"}, {"frequency_cm-1": 185, "symmetry": "B3g", "relative_intensity": null, "raman_active": true, "kinetic_energy": "Na 59%, O 36%"}, {"frequency_cm-1": 197, "symmetry": "B3u (∥ a)", "relative_intensity": 2, "raman_active": false, "kinetic_energy": "Na 64%, Co 24%"}, {"frequency_cm-1": 205, "symmetry": "B2u (∥ b)", "relative_intensity": 0, "raman_active": false, "kinetic_energy": "Na 73%"}, {"frequency_cm-1": 208, "symmetry": "B1g", "relative_intensity": null, "raman_active": true, "kinetic_energy": "Na 80%"}, {"frequency_cm-1": 209, "symmetry": "B3g", "relative_intensity": null, "raman_active": true, "kinetic_energy": "O 61%, Na 27%", "motion": "turns CoO₄ groups"}, {"frequency_cm-1": 209, "symmetry": "B2g", "relative_intensity": null, "raman_active": true, "kinetic_energy": "Na 42%, O 42%"}, {"frequency_cm-1": 210, "symmetry": "B3u (∥ a)", "relative_intensity": 0, "raman_active": false, "kinetic_energy": "Na 37%, O 35%, Li 17%"}, {"frequency_cm-1": 220, "symmetry": "B2g", "relative_intensity": null, "raman_active": true, "kinetic_energy": "O 47%, Na 46%"}, {"frequency_cm-1": 222, "symmetry": "B1u (∥ c)", "relative_intensity": 2, "raman_active": false, "kinetic_energy": "O 90%", "motion": "turns CoO₄ groups"}, {"frequency_cm-1": 228, "symmetry": "B1g", "relative_intensity": null, "raman_active": true, "kinetic_energy": "Na 71%"}, {"frequency_cm-1": 229, "symmetry": "Ag", "relative_intensity": null, "raman_active": true, "kinetic_energy": "Na 61%, O 23%"}, {"frequency_cm-1": 231, "symmetry": "Au", "relative_intensity": null, "raman_active": false, "kinetic_energy": "O 84%", "motion": "turns CoO₄ groups"}, {"frequency_cm-1": 235, "symmetry": "B3g", "relative_intensity": null, "raman_active": true, "kinetic_energy": "Na 69%, O 23%"}, {"frequency_cm-1": 238, "symmetry": "B2u (∥ b)", "relative_intensity": 5, "raman_active": false, "kinetic_energy": "Na 40%, Co 29%, O 25%"}, {"frequency_cm-1": 248, "symmetry": "Ag", "relative_intensity": null, "raman_active": true, "kinetic_energy": "O 77%", "motion": "turns CoO₄ groups"}, {"frequency_cm-1": 255, "symmetry": "B1g", "relative_intensity": null, "raman_active": true, "kinetic_energy": "O 79%", "motion": "bends CoO₄ groups"}, {"frequency_cm-1": 256, "symmetry": "B2u (∥ b)", "relative_intensity": 31, "raman_active": false, "kinetic_energy": "Na 52%, O 35%"}, {"frequency_cm-1": 265, "symmetry": "B2u (∥ b)", "relative_intensity": 0, "raman_active": false, "kinetic_energy": "O 69%, Na 27%", "motion": "turns CoO₄ groups"}, {"frequency_cm-1": 265, "symmetry": "B3u (∥ a)", "relative_intensity": 7, "raman_active": false, "kinetic_energy": "Na 46%, O 33%, Co 15%"}, {"frequency_cm-1": 268, "symmetry": "B2g", "relative_intensity": null, "raman_active": true, "kinetic_energy": "O 65%, Na 19%"}, {"frequency_cm-1": 269, "symmetry": "Au", "relative_intensity": null, "raman_active": false, "kinetic_energy": "O 67%, Co 22%"}, {"frequency_cm-1": 271, "symmetry": "Ag", "relative_intensity": null, "raman_active": true, "kinetic_energy": "O 88%", "motion": "bends CoO₄ groups"}, {"frequency_cm-1": 273, "symmetry": "B2g", "relative_intensity": null, "raman_active": true, "kinetic_energy": "O 57%, Na 19%"}, {"frequency_cm-1": 281, "symmetry": "B3g", "relative_intensity": null, "raman_active": true, "kinetic_energy": "O 81%, Li 18%", "motion": "bends CoO₄ groups"}, {"frequency_cm-1": 291, "symmetry": "B1u (∥ c)", "relative_intensity": 5, "raman_active": false, "kinetic_energy": "O 90%", "motion": "turns CoO₄ groups"}, {"frequency_cm-1": 291, "symmetry": "B3u (∥ a)", "relative_intensity": 19, "raman_active": false, "kinetic_energy": "O 61%, Na 22%", "motion": "bends CoO₄ groups"}, {"frequency_cm-1": 296, "symmetry": "B1g", "relative_intensity": null, "raman_active": true, "kinetic_energy": "O 79%, Li 18%", "motion": "turns CoO₄ groups"}, {"frequency_cm-1": 308, "symmetry": "Ag", "relative_intensity": null, "raman_active": true, "kinetic_energy": "O 78%", "motion": "bends CoO₄ groups"}, {"frequency_cm-1": 311, "symmetry": "B3u (∥ a)", "relative_intensity": 15, "raman_active": false, "kinetic_energy": "O 74%", "motion": "bends CoO₄ groups"}, {"frequency_cm-1": 313, "symmetry": "B2u (∥ b)", "relative_intensity": 0, "raman_active": false, "kinetic_energy": "O 76%", "motion": "bends CoO₄ groups"}, {"frequency_cm-1": 313, "symmetry": "B1u (∥ c)", "relative_intensity": 16, "raman_active": false, "kinetic_energy": "O 58%, Co 27%", "motion": "bends CoO₄ groups"}, {"frequency_cm-1": 323, "symmetry": "B1g", "relative_intensity": null, "raman_active": true, "kinetic_energy": "O 41%, Li 37%"}, {"frequency_cm-1": 323, "symmetry": "B3u (∥ a)", "relative_intensity": 4, "raman_active": false, "kinetic_energy": "O 85%"}, {"frequency_cm-1": 330, "symmetry": "B2u (∥ b)", "relative_intensity": 12, "raman_active": false, "kinetic_energy": "O 89%", "motion": "bends CoO₄ groups"}, {"frequency_cm-1": 339, "symmetry": "Au", "relative_intensity": null, "raman_active": false, "kinetic_energy": "O 91%", "motion": "bends CoO₄ groups"}, {"frequency_cm-1": 343, "symmetry": "B1g", "relative_intensity": null, "raman_active": true, "kinetic_energy": "O 78%, Li 17%", "motion": "bends CoO₄ groups"}, {"frequency_cm-1": 345, "symmetry": "Ag", "relative_intensity": null, "raman_active": true, "kinetic_energy": "Li 64%, O 28%"}, {"frequency_cm-1": 358, "symmetry": "B2g", "relative_intensity": null, "raman_active": true, "kinetic_energy": "O 92%", "motion": "bends CoO₄ groups"}, {"frequency_cm-1": 367, "symmetry": "B3g", "relative_intensity": null, "raman_active": true, "kinetic_energy": "Li 55%, O 41%"}, {"frequency_cm-1": 369, "symmetry": "B2u (∥ b)", "relative_intensity": 2, "raman_active": false, "kinetic_energy": "Li 76%"}, {"frequency_cm-1": 371, "symmetry": "Au", "relative_intensity": null, "raman_active": false, "kinetic_energy": "O 86%"}, {"frequency_cm-1": 378, "symmetry": "B3u (∥ a)", "relative_intensity": 26, "raman_active": false, "kinetic_energy": "Li 65%, O 27%"}, {"frequency_cm-1": 378, "symmetry": "B2g", "relative_intensity": null, "raman_active": true, "kinetic_energy": "Li 79%"}, {"frequency_cm-1": 391, "symmetry": "B2u (∥ b)", "relative_intensity": 0, "raman_active": false, "kinetic_energy": "Li 60%, O 35%"}, {"frequency_cm-1": 396, "symmetry": "B3g", "relative_intensity": null, "raman_active": true, "kinetic_energy": "O 46%, Li 37%"}, {"frequency_cm-1": 397, "symmetry": "B3u (∥ a)", "relative_intensity": 2, "raman_active": false, "kinetic_energy": "Li 54%, O 38%"}, {"frequency_cm-1": 398, "symmetry": "B1u (∥ c)", "relative_intensity": 2, "raman_active": false, "kinetic_energy": "O 92%", "motion": "bends CoO₄ groups"}, {"frequency_cm-1": 405, "symmetry": "Ag", "relative_intensity": null, "raman_active": true, "kinetic_energy": "O 72%, Li 17%", "motion": "bends CoO₄ groups"}, {"frequency_cm-1": 415, "symmetry": "B1g", "relative_intensity": null, "raman_active": true, "kinetic_energy": "Li 75%, O 20%"}, {"frequency_cm-1": 417, "symmetry": "Au", "relative_intensity": null, "raman_active": false, "kinetic_energy": "Li 88%"}, {"frequency_cm-1": 420, "symmetry": "B1g", "relative_intensity": null, "raman_active": true, "kinetic_energy": "O 71%, Li 25%"}, {"frequency_cm-1": 424, "symmetry": "Ag", "relative_intensity": null, "raman_active": true, "kinetic_energy": "Li 66%, O 24%"}, {"frequency_cm-1": 435, "symmetry": "B1u (∥ c)", "relative_intensity": 13, "raman_active": false, "kinetic_energy": "Li 79%, O 16%"}, {"frequency_cm-1": 450, "symmetry": "B2u (∥ b)", "relative_intensity": 62, "raman_active": false, "kinetic_energy": "Li 76%, O 20%"}, {"frequency_cm-1": 451, "symmetry": "B2g", "relative_intensity": null, "raman_active": true, "kinetic_energy": "Li 76%, O 21%"}, {"frequency_cm-1": 453, "symmetry": "B3g", "relative_intensity": null, "raman_active": true, "kinetic_energy": "Li 82%, O 16%"}, {"frequency_cm-1": 459, "symmetry": "B1u (∥ c)", "relative_intensity": 16, "raman_active": false, "kinetic_energy": "Li 82%"}, {"frequency_cm-1": 466, "symmetry": "B3u (∥ a)", "relative_intensity": 2, "raman_active": false, "kinetic_energy": "Li 82%, O 16%"}, {"frequency_cm-1": 466, "symmetry": "B2g", "relative_intensity": null, "raman_active": true, "kinetic_energy": "Li 76%, O 22%"}, {"frequency_cm-1": 469, "symmetry": "Au", "relative_intensity": null, "raman_active": false, "kinetic_energy": "Li 90%"}, {"frequency_cm-1": 473, "symmetry": "Ag", "relative_intensity": null, "raman_active": true, "kinetic_energy": "Li 57%, O 40%"}, {"frequency_cm-1": 476, "symmetry": "B3g", "relative_intensity": null, "raman_active": true, "kinetic_energy": "Li 66%, O 33%"}, {"frequency_cm-1": 489, "symmetry": "B2u (∥ b)", "relative_intensity": 40, "raman_active": false, "kinetic_energy": "Li 79%, O 20%"}, {"frequency_cm-1": 498, "symmetry": "B1g", "relative_intensity": null, "raman_active": true, "kinetic_energy": "Li 69%, O 27%"}, {"frequency_cm-1": 503, "symmetry": "B1g", "relative_intensity": null, "raman_active": true, "kinetic_energy": "Li 78%, O 21%"}, {"frequency_cm-1": 508, "symmetry": "B3u (∥ a)", "relative_intensity": 41, "raman_active": false, "kinetic_energy": "Li 49%, O 47%"}, {"frequency_cm-1": 510, "symmetry": "Ag", "relative_intensity": null, "raman_active": true, "kinetic_energy": "Li 84%"}, {"frequency_cm-1": 514, "symmetry": "B1u (∥ c)", "relative_intensity": 69, "raman_active": false, "kinetic_energy": "Li 89%"}, {"frequency_cm-1": 517, "symmetry": "Ag", "relative_intensity": null, "raman_active": true, "kinetic_energy": "O 66%, Li 27%", "motion": "stretches Co–O antisymmetrically"}, {"frequency_cm-1": 520, "symmetry": "Au", "relative_intensity": null, "raman_active": false, "kinetic_energy": "Li 85%"}, {"frequency_cm-1": 527, "symmetry": "B3u (∥ a)", "relative_intensity": 59, "raman_active": false, "kinetic_energy": "O 52%, Li 35%", "motion": "stretches Co–O antisymmetrically"}, {"frequency_cm-1": 533, "symmetry": "B1g", "relative_intensity": null, "raman_active": true, "kinetic_energy": "Li 83%, O 16%"}, {"frequency_cm-1": 542, "symmetry": "B2u (∥ b)", "relative_intensity": 0, "raman_active": false, "kinetic_energy": "O 52%, Li 30%, Co 17%", "motion": "stretches Co–O antisymmetrically"}, {"frequency_cm-1": 547, "symmetry": "B2u (∥ b)", "relative_intensity": 9, "raman_active": false, "kinetic_energy": "Li 61%, O 29%"}, {"frequency_cm-1": 548, "symmetry": "B3u (∥ a)", "relative_intensity": 4, "raman_active": false, "kinetic_energy": "Li 48%, O 46%"}, {"frequency_cm-1": 551, "symmetry": "B1u (∥ c)", "relative_intensity": 5, "raman_active": false, "kinetic_energy": "Li 94%"}, {"frequency_cm-1": 559, "symmetry": "Ag", "relative_intensity": null, "raman_active": true, "kinetic_energy": "Li 82%"}, {"frequency_cm-1": 561, "symmetry": "Au", "relative_intensity": null, "raman_active": false, "kinetic_energy": "Li 84%"}, {"frequency_cm-1": 563, "symmetry": "B3u (∥ a)", "relative_intensity": 0, "raman_active": false, "kinetic_energy": "Li 60%, O 29%"}, {"frequency_cm-1": 564, "symmetry": "B3g", "relative_intensity": null, "raman_active": true, "kinetic_energy": "Li 94%"}, {"frequency_cm-1": 581, "symmetry": "B1g", "relative_intensity": null, "raman_active": true, "kinetic_energy": "O 69%, Co 17%", "motion": "stretches Co–O antisymmetrically"}, {"frequency_cm-1": 588, "symmetry": "Ag", "relative_intensity": null, "raman_active": true, "kinetic_energy": "Li 53%, O 36%"}, {"frequency_cm-1": 588, "symmetry": "B2g", "relative_intensity": null, "raman_active": true, "kinetic_energy": "Li 91%"}, {"frequency_cm-1": 624, "symmetry": "B2u (∥ b)", "relative_intensity": 13, "raman_active": false, "kinetic_energy": "O 53%, Li 43%"}, {"frequency_cm-1": 625, "symmetry": "B3g", "relative_intensity": null, "raman_active": true, "kinetic_energy": "O 76%, Co 15%", "motion": "stretches Co–O antisymmetrically"}, {"frequency_cm-1": 625, "symmetry": "B1g", "relative_intensity": null, "raman_active": true, "kinetic_energy": "O 52%, Li 42%"}, {"frequency_cm-1": 628, "symmetry": "B2g", "relative_intensity": null, "raman_active": true, "kinetic_energy": "O 71%, Co 19%", "motion": "stretches Co–O antisymmetrically"}, {"frequency_cm-1": 638, "symmetry": "Au", "relative_intensity": null, "raman_active": false, "kinetic_energy": "O 74%, Co 17%", "motion": "stretches Co–O antisymmetrically"}, {"frequency_cm-1": 639, "symmetry": "B1u (∥ c)", "relative_intensity": 100, "raman_active": false, "kinetic_energy": "O 73%, Co 16%", "motion": "stretches Co–O antisymmetrically"}, {"frequency_cm-1": 672, "symmetry": "B2u (∥ b)", "relative_intensity": 8, "raman_active": false, "kinetic_energy": "O 90%", "motion": "stretches Co–O symmetrically"}, {"frequency_cm-1": 677, "symmetry": "Ag", "relative_intensity": null, "raman_active": true, "kinetic_energy": "O 96%", "motion": "stretches Co–O"}, {"frequency_cm-1": 712, "symmetry": "B3u (∥ a)", "relative_intensity": 0, "raman_active": false, "kinetic_energy": "O 81%, Li 16%", "motion": "stretches Co–O"}, {"frequency_cm-1": 722, "symmetry": "B1g", "relative_intensity": null, "raman_active": true, "kinetic_energy": "O 79%, Li 19%", "motion": "stretches Co–O"}]}, "ground_state": {"method": "r²SCAN+U", "program": "dft", "energy_above_hull_meV_per_atom": 0, "magnetic_order": "antiferromagnetic"}, "notes_on_the_results": {"notes": ["The Born charges, as means over directions and each element's atoms, are 1.06 for Na, 0.99 for Li, 2.39 for Co and −1.87 for O. A line's dipole needn't follow from the mean Born charges, since their principal values run from 0.55 to 1.37 for Li and from −2.86 to −1.32 for O."]}, "run_times": {"this_property": ["r²SCAN+U finite-difference Γ-point phonons with their ground state (40 atoms, 36 k-points, spin-polarised): 93 min on 16 vCPUs (Intel Xeon).", "r²SCAN+U single point with Berry-phase polarisation, 36 runs (40 atoms, 80 k-points, spin-polarised): 47 s to 3.2 min each on 16 vCPUs (Intel Xeon), summing to 57 min.", "HSE06 single point (40 atoms, 3×3×3 k-mesh, spin-polarised): 13 min on 16 vCPUs (Intel Xeon).", "HSE06 DFPT permittivity and Born charges with their ground state (40 atoms, 3×3×3 k-mesh, further k-points of its own for the field's response, spin-polarised): 18 min on 32 vCPUs (Intel Xeon).", "Together these used 53 vCPU-hours."]}}